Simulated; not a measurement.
{"material": "amorphous Ge₅₀Sb₁₄Si₆S₃₀", "nominal_atomic_percent": {"Ge": 50.0, "S": 30.0, "Sb": 14.0, "Si": 6.0}, "how_its_cells_were_made": "A learned potential (a NEP) cooled 6 melts of about 100 atoms (starting temperature 1200 K) at 0.7 K/ps, under 0.3 GPa, and another, PET-MAD, annealed them. VASP, in r²SCAN+rVV10 without spin, then relaxed each glass's atoms and volume at 0 K. The melts were cooled under a load, which was chosen to bring six trial glasses near their measured densities. So fast a quench leaves more disorder than a real glass has, and the composition may really crystallise or unmix.", "cells": 6, "density": {"method": "The volume that VASP's r²SCAN+rVV10 gave after the learned potential's quench.", "known_error": "It was about 4% under the measured density in 32 chalcogenide glasses and films.", "g_per_cm3": 4.3}, "thermal_conductivity": {"method": "Calculated by the harmonic theory of Allen and Feldman, in r²SCAN+rVV10 without spin, by our plane-wave PAW DFT code. That relaxed each cell's atoms again at its volume, to 0.003 eV/Å, and found its force constants by perturbation theory, at 300 eV and Γ. They were interpolated to 4×4×4 wavevectors, with the long-ranged forces of the Born charges. Those forces are left out in cells 3, 4, 5 and 6, where the filled and empty levels at that k-point, which may be a defect's, lie within 0.5 eV, and the levels there are smeared by 0.05 eV. A mode's diffusivity sums its couplings to the others by the heat flux, and we gave that sum's delta function a Gaussian's standard deviation of 0.55 to 0.57 meV, which is four spacings of the lower half of the modes. The modes have Bose–Einstein statistics, and the structure is frozen at every temperature. Anharmonicity, the long free paths of sound waves, any electrons' heat and a film's interfaces are left out.", "known_error": "It usually reads low, and it failed its check on changes. For about 35 chalcogenide glasses and films at room temperature, it gave a median of about 0.75 of the measured value, and 0.6 to 1.15 for eight in ten. Most bulk selenides read about 0.7, as did Ge₂Sb₂Te₅, the best-measured film, while one laboratory's films and two Te-rich glasses mostly read high. It followed the changes among bulk Ge–Ga–Se glasses, but among like tellurides it did worse than assuming none. Other temperatures are unchecked, and many such glasses soften or crystallise below 600 K.", "numerical_tests": "In tests on about ten chalcogenide cells, another k-point moved the value at 300 K by up to 4%, and the recommended 500 eV by about 1% at most. Leaving out the Born charges' forces lowered it by 2 to 6%. VASP's force constants, with our own sum, gave 7% more in one cell. Twice the atoms moved GeSe₂'s by −1 ± 3%.", "at_300_k_w_per_m_k": 0.228, "its_standard_error_over_the_cells": 0.002, "by_cell_at_300_k_w_per_m_k": {"1": 0.231, "2": 0.229, "3": 0.224, "4": 0.23, "5": 0.235, "6": 0.218}, "thermal_diffusivity_at_300_k_mm2_per_s": 0.15, "by_temperature_w_per_m_k": {"100 K": 0.194, "150 K": 0.213, "200 K": 0.221, "250 K": 0.225, "300 K": 0.228, "400 K": 0.23, "500 K": 0.231, "600 K": 0.232}}, "minimum_thermal_conductivity": {"method": "Cahill and Pohl's formula, for comparison, with the speeds of sound from Voigt's averages of VASP's r²SCAN+rVV10 elastic constants. For those a learned potential proposed how the ions follow a strain.", "known_error": "It reads high. For about 35 chalcogenides, the value at 300 K was a median 1.3 times the measured one, and 1.1 to 2.1 for eight in ten. Such cells' Young's moduli average about 14% under the measured ones, so the speeds are probably a little low.", "longitudinal_and_transverse_speeds_km_per_s": [3.61, 2.09], "at_300_k_w_per_m_k": 0.49, "at_high_temperature_w_per_m_k": 0.51}, "thermodynamics": {"method": "Our harmonic sums over the same r²SCAN+rVV10 modes of our DFT code, at constant volume.", "known_error": "They weren't checked against measurements. They leave out anharmonicity, expansion, the glass transition and the configurational entropy.", "heat_capacity_j_per_g_k": {"100 K": 0.227, "150 K": 0.287, "200 K": 0.32, "250 K": 0.34, "300 K": 0.352, "400 K": 0.366, "500 K": 0.373, "600 K": 0.376}, "vibrational_entropy_at_300_k_j_per_k_and_mole_of_atoms": 33.8, "zero_point_energy_mev_per_atom": 35.7}, "vibrations": {"method": "Our sums over the same harmonic r²SCAN+rVV10 modes and Allen–Feldman diffusivities of our DFT code, with the cells pooled. A participation ratio is 1 where all atoms share a mode's energy equally.", "known_error": "They weren't checked against measurements. In four cells of various glasses, VASP's wavenumbers agreed within about 5 cm⁻¹ (root mean square). So small a cell describes the lowest band poorly, and overstates a localised mode's participation ratio.", "columns": ["per cent of the modes", "their mean diffusivity in mm²/s", "per cent of the conductivity at 300 K", "their mean participation ratio at Γ", "per cent of the infrared intensity at Γ, by the Born charges of cells 1 and 2"], "by_wavenumber_per_cm": {"0 to 50": [6.7, 0.483, 23.6, 0.34, 1.3], "50 to 100": [22.3, 0.263, 42.3, 0.46, 4.2], "100 to 150": [15.5, 0.164, 18.0, 0.39, 5.9], "150 to 200": [13.9, 0.092, 8.8, 0.32, 4.5], "200 to 250": [13.6, 0.048, 4.3, 0.2, 5.2], "250 to 300": [10.7, 0.027, 1.8, 0.13, 11.5], "300 to 350": [6.6, 0.018, 0.7, 0.06, 18.4], "350 to 400": [4.3, 0.011, 0.3, 0.06, 13.0], "400 to 450": [1.2, 0.001, 0.0, 0.04, 2.4], "450 to 500": [1.6, 0.007, 0.0, 0.04, 14.1], "500 to 550": [2.2, 0.009, 0.1, 0.04, 12.5], "550 to 600": [1.4, 0.006, 0.0, 0.04, 7.1], "600 to 650": [0.1, 0.0, 0.0, 0.03, 0.0]}}, "run_times": ["r²SCAN+rVV10 relaxation, perturbation theory with a field and Allen–Feldman sums in our DFT code, 2 runs (100 atoms): 663 to 733 s each on 16 vCPUs (AMD EPYC).", "r²SCAN+rVV10 relaxation, perturbation theory and Allen–Feldman sums in our DFT code, 4 runs (100 atoms): 586 to 700 s each on 16 vCPUs (AMD EPYC)."]}